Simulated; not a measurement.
{"formula": "MnTiN2", "space_group": "I4_1/amd", "property": "magnetocrystalline anisotropy and orbital moments", "method": {"name": "r²SCAN with spin–orbit coupling, in the projected form, by second variation, summed by tetrahedra", "program": "dft", "known_error": "On 20 ferromagnetic metals in our tests, given their measured structures and orders, it had the measured easy direction for 16 and the anisotropy constant within a factor of two for 10, but another order can reverse its sign. r²SCAN has no unique form for spins that can tilt. On 60 random magnets with small cells, in the DFT code but with smearing, older PAW data and coarser k-meshes, the spin–orbit part in its multicollinear form, which we trust less, differed from the projected form's by a median of 21%, and had the other sign for 6. In the projected form, second variation came within 10% of self-consistent runs for 56 of the 58 of those that had both."}, "notes": ["The anisotropy field is 2K/M, the magnetic hardness is √(K/μ₀M²), and the bound on the energy product is for a coercivity as large as that field.", "The anisotropy is for 0 K, and includes the dipolar energy. We haven't tested the orbital moments against measurements.", "The remaining notes are on the crystal's structure and ground state.", "r²SCAN can give a metal moments that are too large, or that the real one lacks, and can choose the wrong order."], "values": {"anisotropy_constant_MJ_per_m3": 1.28, "anisotropy_energy_meV_per_magnetic_atom": 0.31, "easy_axis": "c", "direction_is_clear_of_the_k_point_error": true, "anisotropy_field_T": 2.9, "magnetic_hardness_parameter": 1.13, "bound_on_the_energy_product_kJ_per_m3": 252, "spin_magnetisation_T": 1.13, "orbital_moments_μB": {"spins along c": {"Mn": -0.007, "Ti": -0.006}, "spins along a": {"Mn": 0.0, "Ti": -0.004}}}, "structure": {"origin_choice": 2, "cell": {"a": 4.181, "c": 8.744}, "sites": [["Mn", "4a", 0, 0.75, 0.125], ["Ti", "4b", 0, 0.25, 0.375], ["N", "8e", 0, 0.25, 0.1315]], "relaxed_in": "r²SCAN", "starting_structure": "a calculated one from the Alexandria database"}, "ground_state": {"method": "r²SCAN", "program": "dft", "energy_above_hull_meV_per_atom": 30, "magnetic_order": "ferromagnetic"}, "notes_on_the_results": {"notes": ["Spin–orbit coupling is added to the collinear state by second variation. In r²SCAN the spin moments within atomic spheres are Mn 3.45, Ti −0.15, N 0.05 μB.", "The easy axis is c. Spins at right angles to it, along a, cost 0.305 meV per magnetic atom more, so K = 1.28 MJ/m³, to within about 0.01 from the k-points and how they are summed.", "In meV per magnetic atom, the energy along a less that along c is made of +0.278 from spin–orbit coupling in second variation with smearing, +0.000 from removing the smearing and +0.027 from the dipolar fields between the atoms (without a sample's shape). Half the change in each element's spin–orbit energy is Mn +0.285, Ti −0.003, N −0.003. That splits what two elements cause together equally between them, and would add up to the first part if second order were exact.", "Orbital moments are means over a site's atoms, projected on orthogonalised (Löwdin) atomic orbitals, in second variation, and positive where parallel to the atom's spin.", "The dipolar part is summed over the spin density of the run without spin–orbit coupling. It leaves out each atom's field on itself, taking an atom to be all the points that lie nearest to it. With touching spheres as the atoms, it would be +0.033 meV per magnetic atom, in place of +0.027.", "In its projected form, r²SCAN sees the spin density only along the direction that is being tested, so a tilt of the spins away from that direction has no exchange field.", "The finest k-mesh has 4,800 points. The directions' energies are summed on it by tetrahedra, which have no smearing but converge more slowly with the k-mesh. The density, the spin and orbital moments and the elements' shares have a Gaussian smearing of 0.1 eV. The PAW data and the cutoff, of 561 eV, are the defaults of the DFT code."]}, "run_times": {"this_property": ["r²SCAN single point (8 atoms, 600 k-points, spin-polarised): 20 s on 4 vCPUs (Intel Xeon).", "NumPy and SciPy, dipolar sum over the spin density: 5 s on 4 vCPUs (Intel Xeon).", "r²SCAN single point with force-theorem magnetic anisotropy, continued from the converged state (8 atoms, 600 k-points, 4,800-point k-mesh for the non-self-consistent bands, spin-polarised): 3.1 min on 4 vCPUs (Intel Xeon).", "Together these used 14 vCPU-minutes."]}}